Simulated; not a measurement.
{"formula": "Li2B2S7", "space_group": "C2/c", "property": "spin–orbit splittings at the band edges", "method": {"name": "r²SCAN with spin–orbit coupling", "program": "dft", "known_error": "In our tests on 11 semiconductors with no atom heavier than tellurium, r²SCAN's split-off energies were typically 5% under the measured ones (in Carrier and Wei, arXiv:cond-mat/0403409), while its gaps are usually too narrow, and its spin splittings have had only one test against measurement (Sakano et al., arXiv:1205.3005)."}, "notes": ["The bands, and so the gap, were made self-consistent with spin–orbit coupling, with no atom moved.", "The crystal has an inversion, which with time reversal keeps every level twofold, so no band's spins are split.", "Coordinates of k are in the reciprocal axes of the conventional cell.", "The remaining notes are on the crystal's structure and ground state.", "The gap in r²SCAN is typically 20 to 30% too narrow, by our tests."], "structure": {"cell": {"a": 13.442, "b": 6.164, "c": 11.885, "beta": 121}, "sites": [["Li", "8f", 0.1239, 0.2317, 0.1197], ["B", "8f", 0.1193, 0.1872, 0.3579], ["S", "4e", 0, 0.9852, 0.25], ["S", "8f", 0.087, 0.4675, 0.2805], ["S", "8f", 0.1189, 0.1742, 0.5187], ["S", "8f", 0.243, 0.4076, 0.6384]], "relaxed_in": "r²SCAN", "starting_structure": "a guess, made by putting other elements into another crystal's structure, and relaxing or resizing it with learned potentials"}, "values": {"r²SCAN_gap_without_the_coupling_eV": 2.42, "r²SCAN_gap_with_the_coupling_eV": 2.42, "valence_top_at": "near k = (0.38, 0, 0.29)", "conduction_bottom_at": "near k = (0, 0.58, 0)", "valence_spin_splitting_meV": 0, "valence_spin_splitting_coefficient_α_eV_Å": 0, "conduction_spin_splitting_meV": 0, "conduction_spin_splitting_coefficient_α_eV_Å": 0}, "ground_state": {"method": "r²SCAN", "program": "dft", "energy_above_hull_meV_per_atom": 55, "magnetic_order": "none"}, "notes_on_the_results": {"notes": ["Without the coupling, neither edge is a threefold level that lies clear of the other bands, so no split-off energy is given."]}, "run_times": {"this_property": ["r²SCAN+SOC single point with band energies (22 atoms, 24 k-points, with a search for the band edges over many further k-points): 31 s on 16 vCPUs (Intel Xeon)."]}}